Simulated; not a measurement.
{"material": "P2₁3 CoSi(111) on I4/mcm Hf₂Ge(112)", "family": "joints between two conductors", "design": {"substrate": "Hf2Ge", "film": "CoSi", "fit": 1}, "method": "One abrupt interface between two stoichiometric slabs in vacuum, at 0 K, with the film strained to the substrate. Indices are on the axes of each space group's standard setting. Each crystal was relaxed beforehand in r²SCAN+rVV10 in VASP. The learned potential PET-MAD ranked its faces and endings, and with D3 chose the arrangement, and but for magnetic metals and some other magnets set the film's thinning and inner displacements and each slab's far face, which DFT holds as they are. r²SCAN+rVV10 in our DFT code (PAW, 480 eV, dipole correction) relaxed up to 6 Å on each side of the interface, and the same atoms of each slab alone, for up to three pairs of endings. The values are those of the pair with the highest work of separation less the cost of its two cuts, which is the potential's less what the bare slabs gain in DFT.", "check_against_measurements": {"summary": "The works were compared with published values for 30 pairs. The 6 pairs of solid elements, whose values rest on estimated surface energies, were 0.27 J/m² off (root mean square), but the 24 of a metal on a carbide, nitride or boride, mostly measured as liquid drops and then raised by 28% (the median by which the solid metals' calculated surface energies exceed their liquids' measured surface tensions), were 1.3 J/m² too high on average, and their differences hardly beat predicting none (1.15 against 1.26 J/m²). The work functions of 41 faces, nearly all of elements, were 0.31 eV off, and 0.11 eV too low on average. Works between other compounds, and the distance, are unchecked. About a fifth of the library was added after this comparison: most of its magnets, ordered alloys and semimetals, every crystal of over 24 atoms, and those with Pr, Nd or a noble gas.", "properties": {"work of separation": {"bar": "missed, with an error in a change of 1.18 J/m², against a bar of 0.45 and 1.44 for predicting no change", "least_change_taken_as_resolved": "1.45 J/m²"}, "contact potential": {"bar": "missed, with an error in a change of 0.41 eV, against a bar of 0.30 and 0.82 for predicting no change", "least_change_taken_as_resolved": "0.45 eV"}}}, "warnings": ["Nothing tests how far the two crystals would react in time, or whether this interface could be grown. Other faces, endings or oxygen contents can give very different values."], "caution": "Some of these results are doubtful; see the notes after them.", "substrate": {"formula": "Hf2Ge", "space_group": "I4/mcm", "lattice_lengths_A": [6.576, 6.576, 5.258], "face": "(112)", "cells_in_the_ending": 1, "outer_planes_before_relaxing": "Hf₂Ge₂, Hf at 0.7 Å, Hf at 1.6 Å, Hf₂Ge₂ at 2.3 Å", "on_the_relaxed_bare_face": "each element's outermost atom lies at a depth of 0.0 Å for Ge and 0.2 Å for Hf", "bare_work_function_eV": 3.76}, "film": {"formula": "CoSi", "space_group": "P2_13", "lattice_lengths_A": [4.376, 4.376, 4.376], "face": "(111)", "cells_in_the_ending": 1, "outer_planes_before_relaxing": "Si, Co₃ at 0.8 Å, Si₃ at 1.6 Å, CoSi at 2.4 Å", "on_the_relaxed_bare_face": "each element's outermost atom lies at a depth of 0.0 Å for Si and 0.9 Å for Co", "note": "The lattice lengths are the unstrained crystal's, and the bare levels the strained film's.", "bare_work_function_eV": 5.12}, "fit": "3 cells of CoSi(111) on 2 of Hf₂Ge(112), with [11-2] along [11-1], in 99.3 Å² and 192 atoms; the film is strained by +0.2% and −0.3% in the plane and +0.2% along its normal", "values": {"work_of_separation_J_per_m2": 4.06, "shortest_distance_across_A": 2.21, "contact_potential_eV": 1.36}, "standard_errors": {"work_of_separation_J_per_m2": 0.11, "contact_potential_eV": 0.03, "shortest_distance_across_A": 0.06}, "definitions": {"work_of_separation_J_per_m2": "The energy to part the interface into two relaxed slabs, with the film still strained.", "shortest_distance_across_A": "The shortest distance between an atom of the substrate and one of the film.", "contact_potential_eV": "The film's work function less the substrate's, on the bare faces that join.", "standard_errors": "Rough allowances for tied endings, a field in a slab, charge in r²SCAN's bands or a semimetal's gap on the k-mesh. They aren't statistical, and leave out the method's own error."}, "search": ["the learned potential PET-MAD, with D3's dispersion, relaxed 96 placings of 6 pairs of endings, and has a work of separation of 4.07 J/m² for this one", "Hf₂Ge ends, before relaxing and in one cell of its face, in Hf₂Ge₂, Hf at 0.7 Å, Hf at 1.6 Å, Hf₂Ge₂ at 2.3 Å", "CoSi ends, before relaxing and in one cell of its face, in Si, Co₃ at 0.8 Å, Si₃ at 1.6 Å, CoSi at 2.4 Å", "CoSi is chiral, and the search may have laid it in either hand"], "other_endings": ["in the same DFT with Hf₂Ge ending in Hf, Hf₂Ge₂ at 0.7 Å, Hf at 1.4 Å, Hf at 2.3 Å, which ranks 0.08 J/m² behind: contact potential +1.42 eV and work of separation 3.83 J/m², with a bare work function of 3.70 eV for Hf₂Ge and Co–Ge nearest across (its joined cell's furthest atom, of Si, moved 0.43 Å)", "in the same DFT with Hf₂Ge ending in Hf, Hf₂Ge₂ at 0.7 Å, Hf at 1.4 Å, Hf at 2.3 Å and CoSi ending in Co₃, Si₃ at 0.8 Å, CoSi at 1.6 Å, Co₃ at 2.5 Å, which ranks 0.13 J/m² behind: contact potential +1.23 eV and work of separation 3.92 J/m², with a bare work function of 3.70 eV for Hf₂Ge, a bare work function of 4.93 eV for CoSi and Co–Ge nearest across (its joined cell's furthest atom, of Hf, moved 0.47 Å)", "another pair of endings ties with the first, in this ranking or in the potential's alone, so its values could have come first"], "bonding": "shortest distance across 2.21 Å (Co–Ge, the film's atom first); contacts within 1.17 times their covalent radii and 0.7 Å of both atoms' shortest: Co–Ge 7.0 per nm² at 2.21–2.69 Å, Si–Ge 1.0 per nm² at 2.40 Å, Co–Hf 11.1 per nm² at 2.51–3.21 Å, Si–Hf 20.1 per nm² at 2.60–3.30 Å", "structure": {"cell_A": [[-10.683, 0.0, 0.0], [-5.342, -9.3, 0.0], [0.0, 0.0, 40.32]], "symbols": "Hf Hf Hf Hf Ge Ge Hf Hf Hf Hf Ge Ge Hf Hf Hf Hf Ge Ge Hf Hf Hf Hf Ge Ge Hf Hf Hf Hf Ge Ge Hf Hf Hf Hf Ge Ge Hf Hf Hf Hf Ge Ge Hf Hf Hf Hf Ge Ge Hf Hf Hf Hf Ge Ge Hf Hf Hf Hf Ge Ge Hf Hf Hf Hf Ge Ge Hf Hf Hf Hf Ge Ge Co Si Si Si Co Co Co Si Co Si Si Si Co Co Co Si Co Si Si Si Co Co Co Si Co Si Si Si Co Co Co Si Co Si Si Si Co Co Co Si Co Si Si Si Co Co Co Si Co Si Si Si Co Co Co Si Co Si Si Si Co Co Co Si Co Si Si Si Co Co Co Si Co Si Si Si Co Co Co Si Co Si Si Si Co Co Co Si Co Si Si Si Co Co Co Si Co Si Si Si Co Co Co Si Co Si Si Si Co Co Co Si Co Si Si Si Co Co Co Si", "substrate_atoms": 72, "positions_from_the_learned_potential_A": [[-8.93, -6.97, 7.17], [-7.53, -2.33, 8.05], [-6.3, -5.52, 8.61], [-6.3, -8.43, 8.62], [-8.95, -4.59, 8.33], [-3.61, -0.06, 8.33], [-10.33, -2.32, 9.38], [-8.78, -6.97, 10.07], [-7.53, -0.88, 10.81], [-7.53, -3.77, 10.81], [-10.19, -9.28, 10.85], [-10.19, -4.67, 10.85], [-6.28, -6.97, 11.55], [-10.09, -2.32, 12.45], [-8.82, -5.53, 13.12], [-8.82, -8.42, 13.12], [-6.15, -4.65, 13.12], [-6.15, -9.3, 13.12], [-7.57, -2.32, 13.83], [-6.03, -6.97, 14.7], [-10.11, -0.88, 15.41], [-10.13, -3.77, 15.4], [-2.1, -0.0, 15.42], [-7.44, -4.64, 15.39], [-8.85, -6.98, 16.12], [-7.33, -2.31, 17.02], [-6.09, -5.52, 17.68], [-6.09, -8.42, 17.7], [-8.73, -4.68, 17.65], [-8.73, -9.27, 17.74], [-10.11, -2.32, 18.4], [-8.75, -6.96, 19.38], [-7.3, -0.81, 19.8], [-7.51, -3.78, 20.0], [-4.7, -0.11, 20.12], [-10.18, -4.68, 19.71], [-14.27, -6.97, 7.17], [-2.19, -2.33, 8.05], [-11.64, -5.52, 8.61], [-11.64, -8.43, 8.62], [-3.61, -4.59, 8.33], [-8.95, -0.06, 8.33], [-4.99, -2.32, 9.38], [-14.12, -6.97, 10.07], [-2.19, -0.88, 10.81], [-2.19, -3.77, 10.81], [-15.53, -9.28, 10.85], [-4.85, -4.67, 10.85], [-11.62, -6.97, 11.55], [-4.75, -2.32, 12.45], [-3.48, -5.53, 13.12], [-14.17, -8.42, 13.12], [-11.5, -4.65, 13.12], [-11.5, -9.3, 13.12], [-2.23, -2.32, 13.83], [-11.37, -6.97, 14.7], [-4.76, -0.89, 15.42], [-4.79, -3.76, 15.4], [-7.44, -0.0, 15.4], [-12.81, -4.64, 15.38], [-14.2, -6.97, 16.1], [-2.0, -2.33, 17.0], [-11.46, -5.58, 17.57], [-11.37, -8.44, 17.66], [-3.46, -4.71, 17.65], [-14.07, -9.22, 17.66], [-4.77, -2.29, 18.41], [-14.15, -6.97, 19.51], [-2.0, -0.7, 20.08], [-12.83, -3.96, 19.85], [-9.97, -0.15, 19.93], [-4.88, -4.53, 19.98], [-9.07, -0.12, 33.15], [-5.29, -4.69, 32.64], [-7.02, -6.94, 32.64], [-4.22, -7.32, 32.63], [-12.74, -7.87, 31.83], [-5.91, -8.73, 31.83], [-8.58, -2.35, 31.83], [-9.07, -0.12, 31.02], [-5.52, -6.32, 30.78], [-7.08, -7.87, 30.11], [-14.08, -6.9, 30.12], [-6.07, -4.18, 30.12], [-9.22, -1.67, 29.32], [-13.01, -8.77, 29.32], [-5.0, -8.52, 29.32], [-5.51, -6.32, 28.53], [-1.95, -0.12, 28.27], [-14.19, -7.87, 27.58], [-10.52, -0.7, 27.58], [-7.85, -1.09, 27.58], [-5.66, -7.87, 26.82], [-4.1, -5.67, 26.82], [-6.78, -5.41, 26.81], [-1.96, -0.11, 26.02], [-9.07, -0.12, 25.76], [-5.3, -4.77, 25.05], [-6.97, -6.89, 25.06], [-4.29, -7.28, 25.06], [-12.78, -7.87, 24.33], [-5.89, -8.74, 24.33], [-8.54, -2.32, 24.27], [-9.05, -0.1, 23.49], [-5.53, -6.3, 23.3], [-7.09, -7.84, 22.52], [-14.16, -6.84, 22.5], [-6.04, -4.27, 22.46], [-9.14, -1.64, 21.74], [-13.07, -8.62, 21.83], [-5.08, -8.41, 21.85], [-6.2, -6.98, 20.22], [-9.07, -6.32, 33.15], [-10.64, -1.59, 32.64], [-12.36, -3.84, 32.64], [-9.57, -4.22, 32.63], [-7.39, -4.77, 31.83], [-11.25, -5.63, 31.83], [-8.58, -8.55, 31.83], [-9.07, -6.32, 31.02], [-10.86, -3.22, 30.78], [-12.42, -4.77, 30.11], [-8.74, -3.8, 30.12], [-0.73, -1.08, 30.12], [-9.22, -7.87, 29.32], [-7.67, -5.67, 29.32], [-10.34, -5.42, 29.32], [-10.86, -3.22, 28.53], [-12.64, -6.32, 28.27], [-8.85, -4.77, 27.58], [-10.52, -6.9, 27.58], [-7.85, -7.29, 27.58], [-11.0, -4.77, 26.82], [-9.44, -2.57, 26.82], [-1.44, -2.32, 26.81], [-12.63, -6.32, 26.01], [-9.07, -6.32, 25.77], [-10.61, -1.66, 25.08], [-12.31, -3.8, 25.06], [-9.61, -4.19, 25.07], [-7.44, -4.77, 24.29], [-11.21, -5.67, 24.31], [-8.57, -8.54, 24.32], [-9.07, -6.36, 23.49], [-10.81, -3.2, 23.31], [-12.35, -4.75, 22.57], [-8.76, -3.83, 22.52], [-0.71, -1.01, 22.66], [-9.18, -7.98, 21.82], [-7.7, -5.73, 21.79], [-10.41, -5.58, 21.8], [-10.87, -2.8, 21.06], [-3.73, -3.22, 33.15], [-10.64, -7.79, 32.64], [-7.02, -0.74, 32.64], [-4.22, -1.12, 32.63], [-2.05, -1.67, 31.83], [-5.91, -2.53, 31.83], [-3.24, -5.45, 31.83], [-3.73, -3.22, 31.02], [-5.52, -0.12, 30.78], [-7.08, -1.67, 30.11], [-3.39, -0.7, 30.12], [-11.41, -7.28, 30.12], [-3.88, -4.77, 29.32], [-2.33, -2.57, 29.32], [-5.0, -2.32, 29.32], [-5.51, -0.12, 28.53], [-7.29, -3.22, 28.27], [-3.51, -1.67, 27.58], [-5.18, -3.8, 27.58], [-2.51, -4.19, 27.58], [-5.66, -1.67, 26.82], [-9.44, -8.77, 26.82], [-12.12, -8.51, 26.81], [-7.29, -3.22, 25.99], [-3.75, -3.22, 25.78], [-10.63, -7.88, 25.06], [-6.96, -0.71, 25.03], [-4.31, -1.1, 25.06], [-2.09, -1.67, 24.38], [-5.91, -2.58, 24.24], [-3.22, -5.42, 24.34], [-3.78, -3.19, 23.5], [-5.53, -0.16, 23.25], [-7.01, -1.68, 22.41], [-3.47, -0.75, 22.56], [-11.39, -7.39, 22.6], [-3.74, -4.74, 21.92], [-2.26, -2.51, 21.99], [-5.02, -2.4, 21.56], [-11.55, -6.99, 20.12]], "relaxed_positions_A": [[-8.93, -6.97, 7.17], [-7.53, -2.33, 8.05], [-6.3, -5.52, 8.61], [-6.3, -8.43, 8.62], [-8.95, -4.59, 8.33], [-3.61, -0.06, 8.33], [-10.33, -2.32, 9.38], [-8.78, -6.97, 10.07], [-7.53, -0.88, 10.81], [-7.53, -3.77, 10.81], [-10.19, -9.28, 10.85], [-10.19, -4.67, 10.85], [-6.28, -6.97, 11.55], [-10.09, -2.32, 12.45], [-8.82, -5.53, 13.12], [-8.82, -8.42, 13.12], [-6.15, -4.65, 13.12], [-6.15, -9.3, 13.12], [-7.57, -2.32, 13.83], [-6.03, -6.97, 14.7], [-10.12, -0.88, 15.43], [-10.14, -3.78, 15.42], [-2.11, 0.01, 15.42], [-7.46, -4.65, 15.4], [-8.85, -6.99, 16.12], [-7.36, -2.32, 17.03], [-6.11, -5.5, 17.69], [-6.1, -8.43, 17.72], [-8.76, -4.68, 17.68], [-8.75, -9.26, 17.78], [-10.18, -2.34, 18.37], [-8.73, -6.96, 19.4], [-7.29, -0.81, 19.86], [-7.51, -3.77, 20.02], [-4.71, -0.11, 20.17], [-10.22, -4.69, 19.72], [-14.27, -6.97, 7.17], [-2.19, -2.33, 8.05], [-11.64, -5.52, 8.61], [-11.64, -8.43, 8.62], [-3.61, -4.59, 8.33], [-8.95, -0.06, 8.33], [-4.99, -2.32, 9.38], [-14.12, -6.97, 10.07], [-2.19, -0.88, 10.81], [-2.19, -3.77, 10.81], [-15.53, -9.28, 10.85], [-4.85, -4.67, 10.85], [-11.62, -6.97, 11.55], [-4.75, -2.32, 12.45], [-3.48, -5.53, 13.12], [-14.17, -8.42, 13.12], [-11.5, -4.65, 13.12], [-11.5, -9.3, 13.12], [-2.23, -2.32, 13.83], [-11.37, -6.97, 14.7], [-4.76, -0.88, 15.43], [-4.8, -3.77, 15.43], [-7.45, 0.0, 15.41], [-12.83, -4.64, 15.38], [-14.21, -6.98, 16.12], [-2.04, -2.32, 16.99], [-11.51, -5.58, 17.6], [-11.39, -8.48, 17.67], [-3.48, -4.7, 17.71], [-14.1, -9.23, 17.71], [-4.8, -2.29, 18.41], [-14.13, -6.98, 19.52], [-2.02, -0.72, 20.12], [-12.83, -3.94, 19.9], [-10.0, -0.21, 19.97], [-4.87, -4.53, 20.0], [-9.05, -0.11, 33.21], [-5.27, -4.68, 32.7], [-7.0, -6.93, 32.7], [-4.2, -7.32, 32.7], [-12.72, -7.87, 31.89], [-5.88, -8.72, 31.89], [-8.56, -2.35, 31.89], [-9.05, -0.11, 31.08], [-5.49, -6.31, 30.84], [-7.06, -7.86, 30.18], [-14.06, -6.9, 30.18], [-6.05, -4.18, 30.18], [-9.2, -1.66, 29.38], [-12.99, -8.76, 29.38], [-4.98, -8.52, 29.38], [-5.49, -6.32, 28.59], [-1.93, -0.11, 28.33], [-14.17, -7.86, 27.64], [-10.5, -0.7, 27.64], [-7.83, -1.08, 27.64], [-5.64, -7.87, 26.88], [-4.08, -5.67, 26.88], [-6.76, -5.41, 26.88], [-1.94, -0.1, 26.06], [-9.05, -0.11, 25.82], [-5.28, -4.77, 25.11], [-6.95, -6.89, 25.11], [-4.27, -7.28, 25.11], [-12.77, -7.86, 24.35], [-5.86, -8.74, 24.35], [-8.51, -2.31, 24.3], [-9.02, -0.09, 23.52], [-5.53, -6.3, 23.34], [-7.08, -7.82, 22.56], [-14.16, -6.84, 22.54], [-6.0, -4.26, 22.51], [-9.08, -1.62, 21.76], [-13.05, -8.61, 21.82], [-5.07, -8.39, 21.83], [-6.2, -6.93, 20.21], [-9.05, -6.31, 33.21], [-10.61, -1.58, 32.7], [-12.34, -3.83, 32.7], [-9.54, -4.22, 32.7], [-7.37, -4.77, 31.89], [-11.23, -5.62, 31.89], [-8.56, -8.55, 31.89], [-9.05, -6.31, 31.08], [-10.84, -3.21, 30.84], [-12.4, -4.76, 30.18], [-8.71, -3.8, 30.18], [-0.71, -1.08, 30.18], [-9.2, -7.86, 29.38], [-7.65, -5.66, 29.38], [-10.32, -5.42, 29.38], [-10.84, -3.22, 28.59], [-12.62, -6.31, 28.33], [-8.83, -4.76, 27.64], [-10.5, -6.9, 27.64], [-7.83, -7.28, 27.64], [-10.98, -4.77, 26.88], [-9.42, -2.57, 26.88], [-1.42, -2.31, 26.88], [-12.61, -6.31, 26.05], [-9.06, -6.31, 25.82], [-10.59, -1.65, 25.13], [-12.29, -3.8, 25.12], [-9.59, -4.18, 25.12], [-7.42, -4.76, 24.33], [-11.18, -5.67, 24.33], [-8.55, -8.53, 24.35], [-9.05, -6.36, 23.53], [-10.8, -3.17, 23.35], [-12.31, -4.73, 22.59], [-8.75, -3.83, 22.58], [-0.68, -1.0, 22.69], [-9.15, -7.98, 21.84], [-7.68, -5.7, 21.82], [-10.37, -5.61, 21.78], [-10.81, -2.8, 21.08], [-3.71, -3.21, 33.21], [-10.61, -7.78, 32.7], [-7.0, -0.73, 32.7], [-4.2, -1.12, 32.7], [-2.03, -1.67, 31.89], [-5.88, -2.52, 31.89], [-3.22, -5.45, 31.89], [-3.71, -3.21, 31.08], [-5.49, -0.11, 30.84], [-7.06, -1.66, 30.18], [-3.37, -0.7, 30.18], [-11.39, -7.28, 30.18], [-3.86, -4.76, 29.38], [-2.31, -2.56, 29.38], [-4.98, -2.32, 29.38], [-5.49, -0.12, 28.59], [-7.27, -3.21, 28.33], [-3.49, -1.66, 27.64], [-5.16, -3.8, 27.64], [-2.49, -4.18, 27.64], [-5.64, -1.67, 26.88], [-9.42, -8.77, 26.88], [-12.1, -8.51, 26.88], [-7.27, -3.21, 26.03], [-3.73, -3.22, 25.83], [-10.62, -7.87, 25.12], [-6.94, -0.7, 25.09], [-4.29, -1.1, 25.12], [-2.08, -1.66, 24.42], [-5.88, -2.58, 24.26], [-3.2, -5.42, 24.37], [-3.75, -3.21, 23.55], [-5.51, -0.15, 23.3], [-6.96, -1.69, 22.44], [-3.47, -0.76, 22.6], [-11.35, -7.39, 22.64], [-3.71, -4.75, 21.95], [-2.24, -2.5, 22.01], [-4.97, -2.45, 21.47], [-11.54, -7.07, 20.15]], "largest_force_eV_per_A": 0.019}, "notes_on_the_results": {"warnings": ["The joined cell has rearranged, moving an atom of Si in CoSi by 2.6 Å, and another search could end elsewhere.", "The crystals have begun to react or mix, and the values include that. These atoms have lost at least half of their shortest bonds to their own crystal, and are bonded to the other: 2 Si of CoSi (from Co to Hf)."]}, "run_times": ["structure search with the learned potential PET-MAD and D3 (192 atoms): 512 s on 16 vCPUs (Intel Xeon).", "r²SCAN+rVV10 relaxation of a slab in our DFT code, 7 runs (72 to 192 atoms): 145 to 1,281 s each on 16 vCPUs (AMD EPYC, Intel Xeon).", "r²SCAN+rVV10 single point of a slab in our DFT code, 3 runs (192 atoms): 500 to 834 s each on 60 vCPUs (AMD EPYC, Intel Xeon).", "r²SCAN+rVV10 single point of a slab in our DFT code, 4 runs (72 to 120 atoms): 107 to 221 s each on 16 vCPUs (Intel Xeon)."]}